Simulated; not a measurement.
{"formula": "SrNpF6", "space_group": "Fm-3m", "property": "magnetic ground state among collinear orders", "method": {"name": "r²SCAN", "program": "dft", "known_error": "On compounds of Ce, Yb and the actinides in our tests, it told rightly whether a magnet has a net moment or is an antiferromagnet in 29 of 41, and gave moments to 30 of 43 that have no magnetic order."}, "notes": ["The moments are spins alone, and a site's is that within a sphere whose radius is about 0.4 of its atom's shortest bond.", "The values with spin–orbit coupling rest on a further run, with no atom moved and the spins started along c. All the others leave it out. A small change in an actinide's spin doesn't show that the coupling matters little.", "A partly filled 5f shell has several states in r²SCAN, and a calculation can end in one that is up to 0.1 eV per atom above the lowest, with another gap and another ranking of the magnetic orders.", "The moments on neptunium are the spins alone, without the orbital moment, which opposes the spin and is usually as large or larger. The real moments on neptunium, and their order, may be quite different, or they may vanish.", "r²SCAN puts the filled 5f levels of neptunium too high and the empty ones too low, so the real gap may be much wider than r²SCAN's, as it was by 1.5 to 2 eV in our tests of three dioxides.", "With spin–orbit coupling a gap in r²SCAN is usually too narrow, so it needn't be nearer the real one than the gap without."], "caution": "Some of these results are doubtful; see the notes after them.", "structure": {"cell": {"a": 9.172}, "sites": [["Sr", "4a", 0, 0, 0], ["Np", "4b", 0.5, 0.5, 0.5], ["F", "24e", 0.2633, 0, 0]], "relaxed_in": "r²SCAN", "starting_structure": "a calculated one from the Open Quantum Materials Database"}, "values": {"magnetic_order": "ferromagnetic", "kind_of_order_is_decided_in_this_method": false, "net_moment_μB_per_formula_unit": 3.0, "magnetisation_T": 0.18, "site_moments_μB": {"Np": 2.57}, "with_spin_orbit": {"sizes_of_spin_moments_μB": {"Np": 2.45}, "net_spin_moment_μB_per_formula_unit": 2.88}, "without_it_on_the_same_k_points": {"sizes_of_spin_moments_μB": {"Np": 2.57}, "net_spin_moment_μB_per_formula_unit": 3.0}}, "ground_state": {"method": "r²SCAN", "program": "dft", "energy_above_hull_meV_per_atom": 89}, "notes_on_the_results": {"notes": ["By their coarse meshes of k-points, the list's energies can be several meV off.", "The crystal lies 89 meV per atom above another structure of this formula, one from our own calculations in space group P2_1/m.", "The magnetic order is undecided, since the lowest states are too close to rank with confidence. One of them has opposed spins and no net moment, and the values are for another.", "This is the lowest state found from five collinear starts. The list's distances and energies, per Np, are from rougher runs with fewer k-points, on the structure relaxed from parallel spins. With the full k-points, and relaxed only where that promised a gain, the best other state lies within 0.1 meV per Np of it. The list leaves out the state without moments, which lies at +2658. In the list, the states at +361 and +467 are metals."]}}